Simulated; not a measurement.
{"formula": "La2AlCrS6", "space_group": "P2_1/c", "property": "magnetic ground state among collinear orders", "method": {"name": "r²SCAN", "program": "dft", "known_error": "On insulators without a U in our tests, it told rightly whether a magnet has a net moment or is an antiferromagnet in 124 of 135, missed measured ordered moments by 0.4 μB on average, and gave an order to 9 of 22 that really have none. Its competing phases and elements may have used one too. Put on one zero, their energies agreed within 0.13 meV per atom in nine of ten, but about one magnetic run in fifty ended in another state."}, "notes": ["The moments are spins alone, and a site's is that within a sphere whose radius is about 0.4 of its atom's shortest bond."], "caution": "Some of these results are doubtful; see the notes after them.", "structure": {"cell": {"a": 6.442, "b": 6.902, "c": 11.28, "beta": 124.65}, "sites": [["La", "4e", 0.2783, 0.0907, 0.749], ["Al", "2a", 0, 0, 0], ["Cr", "2d", 0.5, 0, 0.5], ["S", "4e", 0.1532, 0.0107, 0.2489], ["S", "4e", 0.2369, 0.6937, 0.046], ["S", "4e", 0.3563, 0.1927, 0.046]], "relaxed_in": "r²SCAN", "starting_structure": "a calculated one from the Alexandria database"}, "values": {"magnetic_order": "ferromagnetic", "kind_of_order_is_decided_in_this_method": true, "net_moment_μB_per_formula_unit": 3.0, "magnetisation_T": 0.17, "site_moments_μB": {"Cr": 2.74}, "list_of_orders": [{"order": "parallel spins", "energy_meV_per_magnetic_atom": 0}, {"order": "spins opposed in half of the Cr–Cr pairs at 6.44 Å, 1/4 at 6.62 Å and none at 6.90 Å", "energy_meV_per_magnetic_atom": 1.4}, {"order": "spins opposed in none of the Cr–Cr pairs at 6.44 Å, half at 6.62 Å and none at 6.90 Å", "energy_meV_per_magnetic_atom": 2.1}, {"order": "spins opposed in all of the Cr–Cr pairs at 6.44 Å, half at 6.62 Å and none at 6.90 Å", "energy_meV_per_magnetic_atom": 3.0}]}, "ground_state": {"method": "r²SCAN", "program": "dft", "energy_above_hull_meV_per_atom": 51}, "notes_on_the_results": {"notes": ["By their coarse meshes of k-points, the list's energies can be several meV off.", "This is the lowest state found from ten collinear starts. The list's distances and energies, per Cr, are from rougher runs with fewer k-points, on the structure relaxed from parallel spins. With the full k-points, and relaxed only where that promised a gain, the best other state of short period lies 2.9 meV per Cr higher. An order that turns over less often, as with two layers up and two down, lies closer to parallel spins, at +1.4 meV per Cr with the full k-points, but isn't counted as the best other state. At least one more order whose period is longer than the shortest in its direction lies closer too, and isn't counted either. The list leaves out further states, from +4.1 up.", "Without a U, the gap in r²SCAN of a compound with moments on an open d shell can be several times too narrow."]}}